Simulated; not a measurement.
{"formula": "Ag2Mn3(P2O7)2", "space_group": "P-1", "property": "electronic permittivity and Born charges", "method": {"name": "HSE06 perturbation theory, with the ions held, on the structure from r²SCAN+U (U = 1.7 eV on Mn), in its magnetic order", "program": "dft", "known_error": "In our tests of HSE06 on 15 magnetic insulators, beside four in which it gave no value or didn't finish, the electronic permittivity was typically 6% from the measured one, and no crystal's mean error was much over 10%, except in two compounds of Eu, whose values were 20 and 51% too high."}, "notes": ["The indices and the reflectance, at normal incidence, hold well below the gap and above the vibrations, and the polarisability is by Clausius and Mossotti's relation. A single permittivity is a mean over directions, and the single index and the reflectance follow from the mean electronic permittivity. The principal indices are listed lowest first, and the birefringence is their spread.", "Tensors have x along a and y in the plane of a and b, and a Born tensor is that of the atom at its site's listed position, with a row for each direction of the field. An element's sites are numbered in the structure's order.", "The structure's stability wasn't tested in HSE06.", "The remaining notes are on the crystal's structure and ground state.", "In our tests on oxides of divalent Mn or Ni, the gap in r²SCAN with a U was mostly too narrow, by up to 1.8 eV.", "r²SCAN+U can choose the wrong magnetic order, or give one to a crystal that really has none."], "values": {"electronic_permittivity": 3.06, "refractive_index": 1.75, "principal_refractive_indices": [1.74, 1.748, 1.757], "birefringence": 0.017, "reflectance_below_the_gap": 0.074, "electronic_polarisability_Å3_per_formula_unit": 26.6, "electronic_permittivity_tensor": [[3.08, -0.01, -0.01], [-0.01, 3.04, -0.01], [-0.01, -0.01, 3.04]], "born_charges_e": [{"site": "Ag1", "mean": 1.38, "tensor": [[1.37, -0.04, 0.06], [-0.11, 1.35, -0.04], [0.05, -0.09, 1.42]]}, {"site": "Ag2", "mean": 1.38, "tensor": [[1.42, 0.04, 0.1], [0.02, 1.43, 0.03], [0.07, 0.08, 1.3]]}, {"site": "Mn1", "mean": 2.54, "tensor": [[2.56, 0, -0.03], [0, 2.51, -0.1], [-0.09, -0.09, 2.54]]}, {"site": "Mn2", "mean": 2.54, "tensor": [[2.54, -0.04, -0.13], [-0.06, 2.59, -0.11], [-0.13, -0.12, 2.49]]}, {"site": "Mn3", "mean": 2.54, "tensor": [[2.71, 0.01, 0], [0.06, 2.54, 0.04], [0, 0, 2.37]]}, {"site": "P1", "mean": 3.56, "tensor": [[3.61, -0.11, 0.24], [0.19, 3.64, -0.14], [-0.03, 0.05, 3.42]]}, {"site": "P2", "mean": 3.85, "tensor": [[3.68, -0.12, 0.3], [0.05, 3.78, -0.03], [-0.13, 0.02, 4.08]]}, {"site": "P3", "mean": 3.87, "tensor": [[3.84, -0.09, 0], [-0.16, 3.81, 0.17], [0.36, -0.05, 3.95]]}, {"site": "P4", "mean": 3.73, "tensor": [[3.55, 0.1, -0.08], [-0.23, 3.75, 0.09], [0.23, 0.07, 3.89]]}, {"site": "O1", "mean": -2.02, "tensor": [[-1.98, 0.58, -1.13], [0.58, -1.36, 0.72], [-1.15, 0.75, -2.73]]}, {"site": "O2", "mean": -1.81, "tensor": [[-1.76, 0.15, 0.4], [0.12, -1.22, 0.11], [0.49, 0.15, -2.45]]}, {"site": "O3", "mean": -1.94, "tensor": [[-1.45, 0.35, -0.56], [0.33, -2.06, 1.11], [-0.57, 0.99, -2.31]]}, {"site": "O4", "mean": -1.72, "tensor": [[-1.91, 0.12, 0.59], [0.09, -1.24, 0.04], [0.78, 0.06, -2.02]]}, {"site": "O5", "mean": -1.78, "tensor": [[-1.77, 0.13, 0.49], [0.13, -1.18, 0.11], [0.56, 0.1, -2.39]]}, {"site": "O6", "mean": -1.7, "tensor": [[-1.4, 0.03, -0.11], [0.07, -1.74, -0.28], [0.06, -0.44, -1.95]]}, {"site": "O7", "mean": -1.75, "tensor": [[-2.36, 0.46, 0.16], [0.5, -1.5, -0.2], [0.01, -0.15, -1.4]]}, {"site": "O8", "mean": -1.8, "tensor": [[-2.13, -0.43, -0.17], [-0.62, -1.89, -0.2], [-0.11, -0.17, -1.39]]}, {"site": "O9", "mean": -1.81, "tensor": [[-1.97, -0.62, -0.41], [-0.62, -1.98, -0.04], [-0.39, -0.08, -1.47]]}, {"site": "O10", "mean": -1.84, "tensor": [[-1.58, 0.39, 0.24], [0.36, -2.48, -0.35], [0.25, -0.27, -1.46]]}, {"site": "O11", "mean": -1.77, "tensor": [[-1.86, -0.67, -0.11], [-0.61, -2.09, 0.1], [-0.22, 0.08, -1.34]]}, {"site": "O12", "mean": -1.82, "tensor": [[-1.52, 0.31, 0.32], [0.29, -2.42, -0.52], [0.23, -0.42, -1.53]]}, {"site": "O13", "mean": -1.84, "tensor": [[-1.53, 0.04, 0.03], [0.07, -2.35, -0.52], [0.04, -0.45, -1.63]]}, {"site": "O14", "mean": -1.79, "tensor": [[-2.07, -0.58, -0.22], [-0.46, -1.9, 0.01], [-0.31, -0.03, -1.4]]}]}, "structure": {"cell": {"a": 5.401, "b": 6.603, "c": 16.377, "alpha": 80.62, "beta": 81.73, "gamma": 72.74}, "sites": [["Ag", "2i", 0.082, 0.2785, 0.3711], ["Ag", "2i", 0.3876, 0.7396, 0.5227], ["Mn", "2i", 0.2404, 0.0326, 0.1633], ["Mn", "2i", 0.3344, 0.7105, 0.9253], ["Mn", "2i", 0.4833, 0.3736, 0.6937], ["P", "2i", 0.0874, 0.237, 0.583], ["P", "2i", 0.1257, 0.557, 0.1801], ["P", "2i", 0.222, 0.2178, 0.9603], ["P", "2i", 0.3319, 0.9056, 0.7195], ["O", "2i", 0.0188, 0.6762, 0.0938], ["O", "2i", 0.0788, 0.1585, 0.044], ["O", "2i", 0.1096, 0.0532, 0.6626], ["O", "2i", 0.0959, 0.472, 0.7566], ["O", "2i", 0.1741, 0.8578, 0.801], ["O", "2i", 0.1902, 0.1235, 0.5061], ["O", "2i", 0.2026, 0.6492, 0.4108], ["O", "2i", 0.2558, 0.3784, 0.5937], ["O", "2i", 0.2746, 0.6996, 0.2038], ["O", "2i", 0.3107, 0.3445, 0.1581], ["O", "2i", 0.368, 0.3803, 0.964], ["O", "2i", 0.3936, 0.0244, 0.9202], ["O", "2i", 0.4658, 0.7115, 0.6735], ["O", "2i", 0.4772, 0.9684, 0.2742]], "relaxed_in": "r²SCAN+U (U = 1.7 eV on Mn)", "starting_structure": "a measured one from the Crystallography Open Database"}, "ground_state": {"method": "r²SCAN+U", "program": "dft", "energy_above_hull_meV_per_atom": 0, "magnetic_order": "antiferromagnetic"}, "run_times": {"this_property": ["HSE06 single point (92 atoms, 6 k-points, spin-polarised): 5.5 min on 16 vCPUs (Intel Xeon).", "HSE06 DFPT permittivity and Born charges with their ground state (92 atoms, 6 k-points, further k-points of its own for the field's response, spin-polarised): 77 min on 32 vCPUs (Intel Xeon).", "Together these used 43 vCPU-hours."]}}